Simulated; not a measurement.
{"material": "amorphous SiO₂/largely crystalline HfO₂ with an oxide layer of 50% In and 50% Sc", "family": "dipole layers between amorphous silica and largely crystalline hafnia", "design": {"dopant": "In", "codopant": "Sc", "share": 50}, "added_cations_1e14_per_cm2": {"In": 3.63, "Sc": 3.63}, "method": "Learned potentials made this structure. NEP89 quenched the two films, and PET-MAD relaxed them, and then, with every mass set to 25 u, melted the middle of the stack at 5000 K, held it at 3200 K for 4.5 ps, cooled it to 1400 K in 9 ps and then to 100 K, and relaxed it. r²SCAN at 500 eV (PAW, Γ point, dipole correction) then relaxed it for up to 12 steps, towards 0.12 eV/Å. Atoms tagged 0 stayed where the potentials put them, and those tagged 2 moved as one body. The undoped stacks' and crystalline oxides' values were calculated beforehand in the DFT code, with the same PAW files. A threshold shift is the vacuum step of a blank, which is the same stack with a layer of HfO₂, less this stack's.", "check_against_measurements": "This method missed its check: for six elements, differences between mean shifts were 0.32 V off, where 0.25 was allowed and predicting no change gives 0.44. That supports a large change's direction, and not its size. The other quantities are unchecked. No measured shift was compared for In. Measured with Sc alone, in other stacks: −0.05 V for a whole film of its oxide, with fixed charge taken out (Adachi et al., ECS Transactions 11(4), 157, 2007).", "limits": "There is no silicon channel, gate metal or fixed charge, and the layer was put at the interface by hand. The potentials have no explicit long-range electrostatics. PET-MAD's energies favour large dipoles more than r²SCAN's do, so it probably exaggerates differences between layers. The slab's free faces can set its gap. The melt's height is fixed by an assumed volume for each oxide, which the added thickness mostly repeats.", "note": "This is one small glass. Its step scatters from glass to glass by 0.6 to 1.2 V, depending on the layer, so only the mean of many is a prediction. A state's shares are as the DFT code divides it among the atoms, and another division would give other shares.", "zero_of_the_shifts": "The blank only adds HfO₂ to HfO₂, which should shift nothing, yet its vacuum step lies 0.26 ± 0.05 V from that of the stack with no layer, for an unknown cause. So the zero of these shifts is unsure by about that much, and those from the blank were mostly more negative than the measured ones. This layer's mean shift is negative from the blank and positive from the stack with no layer, so the calculation doesn't show which way it moves a threshold.", "threshold_shift_of_all_cells_V": {"mean": -0.08, "standard_error": 0.066, "cells": 127, "mean_from_the_stack_with_no_layer": 0.192}, "r2SCAN": {"vacuum_step_hafnia_less_silica_eV": -1.733, "slab_gap_eV": 3.801, "highest_filled_state_shares": {"O": 0.93, "Si": 0.01, "Hf": 0.04, "Sc": 0.02, "In": 0.0}, "lowest_empty_state_shares": {"O": 0.55, "Si": 0.02, "Hf": 0.09, "Sc": 0.02, "In": 0.32}, "threshold_shift_V": -0.058, "largest_force_left_eV_per_angstrom": 0.05, "dopants": {"In": {"effective_coordination_number": 5.07, "oxygen_bond_angstrom": 2.145, "share_of_its_oxygens_on_Si": 0.28, "share_of_its_oxygens_on_Hf": 0.78}, "Sc": {"effective_coordination_number": 5.01, "oxygen_bond_angstrom": 2.059, "share_of_its_oxygens_on_Si": 0.25, "share_of_its_oxygens_on_Hf": 0.75}}, "Si_O_Si_bridges": 43, "oxygens_on_one_Si": 10, "O_O_bonds": 0}, "structure_from_the_learned_potentials": {"cell_angstrom": [10.5, 10.5, 29.0], "elements": "O O Si O Si O Si O O O O Si O Si O O Si O O O O O O Si O O O O Si O O O Si Si Si O O Si O O Si O Si O O Si Si O O Si O Si Si O Si Si O O O O O O O O O O O Si O O Si Si Hf O O Hf O Hf Hf O O O O O O Hf O Hf O O O O O Hf Hf O Hf Hf O O Hf Hf O O Hf Hf Hf O O Hf O Hf O O O O O O Hf Hf O O O Hf O Hf O O O O O O O O O O O O Hf O O O Hf Hf O O Sc In O O O O In Sc In O Sc O Sc In O O O O", "tags": "11100011000100101010111111001111011110100100110001010000101110011011010122222211221222221121222212211121121121211122221212121121112111112112112111111111111111111111", "positions_angstrom": [[7.159, 3.021, 10.475], [3.406, 6.258, 9.801], [0.662, 6.215, 10.878], [10.055, 2.446, 9.043], [4.059, 4.326, 6.093], [10.076, 6.903, 7.884], [4.198, 7.435, 10.672], [7.723, 1.282, 12.408], [9.13, 8.247, 6.006], [6.52, 6.773, 7.847], [8.006, 0.011, 5.938], [3.488, 10.233, 11.628], [5.602, 4.932, 6.027], [1.937, 6.441, 5.785], [1.102, 7.37, 9.829], [5.473, 0.71, 6.675], [4.6, 6.704, 13.72], [7.048, 4.171, 8.079], [7.516, 6.612, 12.524], [9.766, 10.467, 7.791], [8.938, 0.397, 10.259], [5.451, 7.993, 9.824], [3.787, 0.862, 10.498], [3.741, 1.944, 9.326], [5.268, 2.295, 8.887], [9.887, 6.898, 11.64], [3.003, 5.303, 5.247], [2.064, 6.485, 7.41], [8.785, 0.124, 11.849], [4.686, 5.109, 14.026], [3.063, 3.391, 9.748], [4.645, 6.883, 12.124], [3.913, 1.186, 6.519], [8.378, 7.547, 11.566], [6.239, 3.51, 9.281], [4.548, 10.279, 12.831], [1.758, 5.99, 12.033], [9.46, 9.825, 6.301], [5.279, 4.719, 9.742], [7.665, 1.368, 8.132], [1.809, 9.397, 6.042], [7.986, 7.671, 9.968], [6.841, 5.403, 7.024], [6.835, 9.361, 8.051], [8.372, 9.099, 12.12], [0.046, 3.21, 10.412], [6.793, 7.977, 8.906], [0.389, 10.054, 5.517], [3.007, 0.001, 5.81], [5.056, 4.083, 15.236], [3.948, 2.685, 5.8], [3.75, 4.785, 9.19], [1.074, 7.456, 8.245], [0.328, 6.162, 5.48], [9.141, 1.09, 8.807], [9.542, 6.713, 6.358], [2.09, 0.159, 12.314], [3.537, 4.511, 7.573], [4.863, 2.54, 14.748], [7.327, 3.646, 13.123], [0.411, 4.77, 10.127], [3.166, 1.264, 7.965], [1.465, 8.93, 7.605], [1.334, 3.528, 19.375], [3.3, 8.768, 10.937], [2.218, 7.992, 5.28], [10.134, 0.505, 12.62], [7.889, 2.85, 11.867], [8.254, 5.712, 6.244], [1.127, 2.229, 11.108], [6.946, 0.243, 7.181], [1.02, 1.331, 12.474], [9.847, 8.813, 23.316], [2.844, 2.316, 21.747], [8.092, 4.72, 23.743], [8.096, 0.906, 22.228], [9.842, 2.318, 21.744], [4.594, 0.906, 22.231], [2.634, 8.686, 15.754], [8.091, 1.539, 20.014], [2.844, 7.564, 21.731], [1.095, 9.958, 23.748], [2.373, 10.41, 15.065], [8.098, 9.962, 23.749], [9.846, 5.037, 21.928], [6.346, 8.815, 23.32], [6.344, 10.291, 21.938], [1.097, 6.152, 22.211], [8.324, 6.22, 16.134], [4.295, 4.458, 16.591], [4.592, 9.962, 23.753], [8.096, 8.997, 19.88], [9.85, 7.564, 21.728], [2.846, 3.569, 23.329], [6.345, 3.573, 23.324], [8.093, 2.276, 23.7], [0.949, 5.099, 18.255], [9.844, 3.57, 23.326], [9.847, 10.291, 21.932], [3.164, 7.227, 14.347], [4.66, 10.38, 18.162], [6.524, 8.999, 15.626], [4.597, 2.274, 23.704], [4.619, 6.431, 20.094], [4.727, 5.151, 18.397], [1.095, 0.905, 22.226], [8.045, 5.446, 18.013], [1.038, 6.357, 20.079], [1.095, 7.516, 23.686], [9.866, 7.872, 19.662], [1.096, 4.714, 23.744], [0.056, 3.336, 15.008], [9.848, 9.118, 17.914], [4.659, 1.042, 20.087], [6.345, 5.038, 21.923], [8.098, 7.522, 23.682], [6.34, 2.317, 21.744], [2.847, 5.034, 21.93], [2.752, 7.633, 19.571], [8.096, 6.155, 22.209], [9.942, 1.22, 18.053], [4.597, 4.718, 23.745], [8.073, 6.42, 19.913], [2.845, 8.813, 23.319], [9.96, 6.572, 18.044], [6.39, 7.853, 19.568], [1.091, 2.271, 23.701], [2.409, 8.718, 17.743], [1.006, 4.275, 16.456], [8.915, 2.409, 15.352], [6.347, 7.567, 21.73], [8.426, 9.006, 15.411], [2.934, 0.925, 18.071], [9.467, 4.104, 18.591], [6.617, 9.147, 17.728], [6.664, 4.072, 18.577], [4.599, 7.521, 23.682], [0.814, 7.728, 15.345], [6.178, 2.417, 19.619], [2.845, 10.289, 21.935], [6.252, 1.178, 18.031], [1.116, 8.874, 19.929], [4.596, 6.153, 22.209], [10.022, 2.452, 19.614], [6.219, 6.545, 18.018], [6.335, 0.334, 14.925], [7.112, 2.184, 14.64], [1.092, 10.356, 18.374], [4.547, 8.864, 19.458], [6.677, 4.153, 15.504], [10.019, 5.03, 14.106], [9.412, 3.257, 11.583], [8.195, 0.014, 18.329], [2.862, 2.214, 19.687], [1.12, 6.396, 13.856], [2.813, 6.045, 18.225], [4.249, 0.606, 14.582], [4.499, 9.577, 16.222], [9.604, 7.826, 16.335], [7.824, 5.481, 14.199], [1.075, 1.138, 20.15], [5.764, 7.463, 14.564], [4.386, 3.545, 19.522], [1.191, 2.318, 13.746]]}, "structure_after_r2SCAN": {"cell_angstrom": [10.5, 10.5, 29.0], "elements": "O O Si O Si O Si O O O O Si O Si O O Si O O O O O O Si O O O O Si O O O Si Si Si O O Si O O Si O Si O O Si Si O O Si O Si Si O Si Si O O O O O O O O O O O Si O O Si Si Hf O O Hf O Hf Hf O O O O O O Hf O Hf O O O O O Hf Hf O Hf Hf O O Hf Hf O O Hf Hf Hf O O Hf O Hf O O O O O O Hf Hf O O O Hf O Hf O O O O O O O O O O O O Hf O O O Hf Hf O O Sc In O O O O In Sc In O Sc O Sc In O O O O", "tags": "11100011000100101010111111001111011110100100110001010000101110011011010122222211221222221121222212211121121121211122221212121121112111112112112111111111111111111111", "positions_angstrom": [[7.159, 3.001, 10.44], [3.396, 6.259, 9.763], [0.634, 6.2, 10.857], [10.055, 2.446, 9.043], [4.059, 4.326, 6.093], [10.076, 6.903, 7.884], [4.177, 7.432, 10.636], [7.672, 1.256, 12.375], [9.13, 8.247, 6.006], [6.52, 6.773, 7.847], [8.006, 0.011, 5.938], [3.441, 10.212, 11.58], [5.602, 4.932, 6.027], [1.937, 6.441, 5.785], [1.089, 7.364, 9.83], [5.473, 0.71, 6.675], [4.486, 6.657, 13.678], [7.048, 4.171, 8.079], [7.489, 6.607, 12.486], [9.766, 10.467, 7.791], [8.94, 0.389, 10.253], [5.461, 7.987, 9.834], [3.78, 0.869, 10.494], [3.73, 1.95, 9.322], [5.254, 2.3, 8.879], [9.884, 6.907, 11.656], [3.003, 5.303, 5.247], [2.064, 6.485, 7.41], [8.762, 0.119, 11.835], [4.574, 5.061, 13.965], [3.05, 3.392, 9.745], [4.577, 6.872, 12.094], [3.913, 1.186, 6.519], [8.366, 7.546, 11.55], [6.226, 3.511, 9.269], [4.468, 10.226, 12.811], [1.722, 5.912, 12.004], [9.46, 9.825, 6.301], [5.27, 4.715, 9.75], [7.665, 1.368, 8.132], [1.809, 9.397, 6.042], [8.001, 7.674, 9.951], [6.841, 5.403, 7.024], [6.835, 9.361, 8.051], [8.358, 9.093, 12.111], [0.008, 3.212, 10.418], [6.793, 7.977, 8.906], [0.389, 10.054, 5.517], [3.007, 0.001, 5.81], [4.919, 4.02, 15.17], [3.948, 2.685, 5.8], [3.746, 4.778, 9.185], [1.074, 7.456, 8.245], [0.328, 6.162, 5.48], [9.141, 1.09, 8.807], [9.542, 6.713, 6.358], [2.025, 0.127, 12.23], [3.537, 4.511, 7.573], [4.727, 2.492, 14.654], [7.221, 3.614, 13.078], [0.335, 4.773, 10.101], [3.166, 1.264, 7.965], [1.465, 8.93, 7.605], [1.117, 3.408, 19.337], [3.27, 8.762, 10.868], [2.218, 7.992, 5.28], [10.09, 0.522, 12.627], [7.845, 2.827, 11.847], [8.254, 5.712, 6.244], [1.099, 2.249, 11.114], [6.946, 0.243, 7.181], [0.99, 1.32, 12.455], [9.635, 8.694, 23.252], [2.631, 2.197, 21.683], [7.88, 4.601, 23.678], [7.884, 0.787, 22.163], [9.63, 2.199, 21.68], [4.382, 0.787, 22.166], [2.464, 8.633, 15.679], [7.88, 1.402, 19.955], [2.632, 7.445, 21.666], [0.883, 9.839, 23.684], [2.22, 10.354, 14.988], [7.886, 9.843, 23.684], [9.634, 4.918, 21.864], [6.134, 8.696, 23.256], [6.132, 10.172, 21.874], [0.885, 6.033, 22.146], [8.149, 6.157, 16.068], [4.114, 4.376, 16.506], [4.38, 9.843, 23.689], [7.886, 8.873, 19.825], [9.638, 7.445, 21.664], [2.634, 3.45, 23.264], [6.133, 3.454, 23.259], [7.881, 2.157, 23.635], [0.735, 4.988, 18.231], [9.632, 3.452, 23.262], [9.635, 10.172, 21.868], [3.055, 7.19, 14.297], [4.445, 10.269, 18.124], [6.352, 8.948, 15.589], [4.384, 2.155, 23.64], [4.424, 6.301, 20.03], [4.527, 5.035, 18.328], [0.883, 0.786, 22.162], [7.837, 5.329, 17.937], [0.825, 6.24, 20.026], [0.883, 7.397, 23.622], [9.662, 7.749, 19.607], [0.884, 4.595, 23.68], [-0.04, 3.272, 14.938], [9.653, 9.009, 17.888], [4.445, 0.917, 20.018], [6.133, 4.919, 21.858], [7.886, 7.403, 23.617], [6.128, 2.198, 21.679], [2.635, 4.916, 21.866], [2.554, 7.518, 19.506], [7.884, 6.036, 22.144], [9.734, 1.122, 17.983], [4.385, 4.6, 23.68], [7.866, 6.297, 19.842], [2.633, 8.694, 23.254], [9.762, 6.467, 17.979], [6.183, 7.726, 19.509], [0.879, 2.152, 23.636], [2.241, 8.626, 17.675], [0.834, 4.165, 16.442], [8.804, 2.369, 15.252], [6.135, 7.448, 21.665], [8.26, 9.008, 15.481], [2.726, 0.822, 18.003], [9.257, 4.001, 18.553], [6.388, 9.045, 17.702], [6.462, 3.961, 18.535], [4.387, 7.402, 23.617], [0.649, 7.68, 15.267], [5.967, 2.301, 19.548], [2.633, 10.17, 21.87], [6.022, 1.077, 17.96], [0.923, 8.751, 19.859], [4.384, 6.034, 22.145], [9.809, 2.338, 19.549], [6.022, 6.431, 17.946], [6.184, 0.29, 14.908], [6.987, 2.126, 14.596], [0.886, 10.246, 18.303], [4.337, 8.74, 19.41], [6.536, 4.079, 15.473], [9.907, 4.971, 14.071], [9.375, 3.238, 11.597], [7.994, -0.105, 18.256], [2.646, 2.102, 19.621], [0.972, 6.352, 13.777], [2.606, 5.929, 18.181], [4.1, 0.564, 14.542], [4.329, 9.5, 16.149], [9.444, 7.734, 16.282], [7.691, 5.425, 14.145], [0.861, 1.01, 20.081], [5.672, 7.381, 14.523], [4.173, 3.413, 19.424], [1.19, 2.286, 13.738]]}, "run_times": ["melt and quench of 2 cells with the learned potential PET-MAD, 64 runs (164 atoms): 2,557 to 7,213 s each on 4 vCPUs (AMD EPYC, Intel Xeon).", "r²SCAN relaxation, 128 runs (164 atoms): 101 to 719 s each on 16 vCPUs (AMD EPYC, Intel Xeon).", "HSE06 single point, 4 runs (164 atoms): 594 to 761 s each on 16 vCPUs (AMD EPYC, Intel Xeon)."]}